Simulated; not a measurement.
{"formula": "MgAlON", "space_group": "Pca2_1", "property": "effective masses", "method": {"name": "r²SCAN without spin–orbit coupling or phonons, as the bare bands' conductivity masses, averaged over each edge's carriers at 300 K", "program": "The DFT code and BoltzTraP2 26.3.1", "known_error": "In our tests against HSE06 with spin–orbit coupling, r²SCAN's mean masses were 8% off for the electrons of 12 semiconductors and 13% off for the holes of nine, which were mostly too light."}, "notes": ["A carrier's mass is the harmonic mean over directions.", "The distance to the next band is the least at one k-point, among the states within 0.1 eV of the edge.", "Values are capped at 50 mₑ. A heavier mass is only rough, and the interpolation's noise can make it far too light.", "The remaining notes are on the crystal's structure and ground state.", "The gap in r²SCAN is typically 20 to 30% too narrow, by our tests."], "values": {"electron_mass_mₑ": 0.34, "electron_masses_by_direction_mₑ": {"along b": 0.33, "along a": 0.35, "along c": 0.35}, "electron_density_of_states_mass_mₑ": 0.33, "effective_density_of_conduction_states_at_300_K_per_cm3": 4.8e+18, "conduction_bottom_at": "Γ", "distance_to_the_next_conduction_band_eV": 2.87, "hole_mass_mₑ": 1.7, "hole_masses_by_direction_mₑ": {"along c": 0.7, "along a": 3.0, "along b": "over 50"}, "hole_density_of_states_mass_mₑ": 4.3, "effective_density_of_valence_states_at_300_K_per_cm3": 2.3e+20, "valence_top_at": "Γ", "distance_to_the_next_valence_band_eV": 0.29}, "structure": {"cell": {"a": 5.525, "b": 6.355, "c": 5.062}, "sites": [["Mg", "4a", 0.0829, 0.1343, 0], ["Al", "4a", 0.0867, 0.6143, 0.0067], ["O", "4a", 0.067, 0.1382, 0.6016], ["N", "4a", 0.0975, 0.6105, 0.6374]], "relaxed_in": "r²SCAN", "starting_structure": "a calculated one from the Open Quantum Materials Database"}, "ground_state": {"method": "r²SCAN", "program": "dft", "energy_above_hull_meV_per_atom": 85, "magnetic_order": "none"}, "notes_on_the_results": {"notes": ["Holes, whose edge lies at Γ: 0.70 mₑ along c, 2.98 along a and 320 along b, with a harmonic mean of 1.70. Their density-of-states mass, with all bands and valleys, is 4.32 mₑ. At the edge's own wavevector, the next band lies 0.38 eV lower. Among the states within 0.1 eV of the edge, that vertical distance falls to about 0.29 eV."]}, "run_times": {"this_property": ["r²SCAN single point with band energies, 3 runs (16 atoms, 48 k-points): from 9 s (bands at 1 k-point) to 17 s (bands at 63 k-points) on 4 vCPUs (AMD EPYC), summing to 40 s.", "r²SCAN single point with band energies, 4 runs (16 atoms, 48 k-points): from 12 s (bands at 244 k-points) to 14 s (bands at 320 k-points) on 16 vCPUs (AMD EPYC), summing to 52 s.", "BoltzTraP2, band interpolation and Boltzmann transport (16 atoms, 3 bands, 524 irreducible k-points): 22 s on 4 vCPUs (AMD EPYC).", "Together these used 18 vCPU-minutes."]}}